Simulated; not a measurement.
{"formula": "Ba3In4O9", "space_group": "R32", "property": "infrared spectrum", "method": {"name": "r²SCAN, from the harmonic vibrations at Γ and the Born charges", "program": "dft", "known_error": "In our tests of r²SCAN on 200 measured infrared and Raman lines of 41 crystals, half of the frequencies were within 1.6% and nine in ten within 7%, soft ones worst, but no intensity was compared with a measurement."}, "notes": ["By symmetry, the optical modes are 7A1, seen in Raman spectra alone; 8A2, seen in infrared spectra alone; and 15E, seen in both Raman and infrared spectra.", "Only a few kinds of bond are examined in naming a mode's motion, so it may also stretch others.", "The lines are at their harmonic, transverse frequencies, and a negative one is imaginary. Stability away from Γ wasn't calculated. Intensities are areas, averaged over directions and for a mole of the formula as it's written. A relative one has the largest as 100, and is null where symmetry forbids the line. Brackets give the direction of the field that is absorbed. Only the main shares of the kinetic energy are given.", "The remaining notes are on the crystal's structure and ground state.", "The gap of an oxide of Zn, Cd, In or tetravalent Sn in r²SCAN is often half the real one."], "caution": "Some of these results are doubtful; see the notes after them.", "values": {"infrared_active_lines": 23, "strongest_line_cm-1": 289, "its_intensity_km_per_mol": 2857, "total_intensity_km_per_mol": 11084, "highest_polar_longitudinal_frequency_cm-1": 678, "lines": [{"frequency_cm-1": -25, "symmetry": "A2 (∥ c)", "relative_intensity": 0, "raman_active": false, "kinetic_energy": "O 73%, Ba 23%"}, {"frequency_cm-1": 58, "symmetry": "A2 (∥ c)", "relative_intensity": 4, "raman_active": false, "kinetic_energy": "Ba 64%, O 31%"}, {"frequency_cm-1": 75, "symmetry": "E (⊥ c)", "relative_intensity": 10, "raman_active": true, "kinetic_energy": "Ba 41%, O 33%, In 25%"}, {"frequency_cm-1": 82, "symmetry": "E (⊥ c)", "relative_intensity": 0, "raman_active": true, "kinetic_energy": "Ba 84%"}, {"frequency_cm-1": 109, "symmetry": "E (⊥ c)", "relative_intensity": 4, "raman_active": true, "kinetic_energy": "Ba 90%"}, {"frequency_cm-1": 114, "symmetry": "A1", "relative_intensity": null, "raman_active": true, "kinetic_energy": "O 83%"}, {"frequency_cm-1": 124, "symmetry": "A2 (∥ c)", "relative_intensity": 3, "raman_active": false, "kinetic_energy": "Ba 69%, In 24%"}, {"frequency_cm-1": 127, "symmetry": "A1", "relative_intensity": null, "raman_active": true, "kinetic_energy": "Ba 74%"}, {"frequency_cm-1": 135, "symmetry": "E (⊥ c)", "relative_intensity": 0, "raman_active": true, "kinetic_energy": "O 58%, In 30%"}, {"frequency_cm-1": 143, "symmetry": "E (⊥ c)", "relative_intensity": 11, "raman_active": true, "kinetic_energy": "O 50%, Ba 27%, In 23%"}, {"frequency_cm-1": 150, "symmetry": "E (⊥ c)", "relative_intensity": 2, "raman_active": true, "kinetic_energy": "In 57%, O 42%"}, {"frequency_cm-1": 161, "symmetry": "A1", "relative_intensity": null, "raman_active": true, "kinetic_energy": "In 86%"}, {"frequency_cm-1": 183, "symmetry": "A1", "relative_intensity": null, "raman_active": true, "kinetic_energy": "O 94%"}, {"frequency_cm-1": 188, "symmetry": "E (⊥ c)", "relative_intensity": 0, "raman_active": true, "kinetic_energy": "In 77%, O 21%"}, {"frequency_cm-1": 226, "symmetry": "A2 (∥ c)", "relative_intensity": 2, "raman_active": false, "kinetic_energy": "In 89%"}, {"frequency_cm-1": 227, "symmetry": "E (⊥ c)", "relative_intensity": 39, "raman_active": true, "kinetic_energy": "In 66%, O 33%"}, {"frequency_cm-1": 239, "symmetry": "E (⊥ c)", "relative_intensity": 56, "raman_active": true, "kinetic_energy": "O 66%, In 33%"}, {"frequency_cm-1": 239, "symmetry": "A1", "relative_intensity": null, "raman_active": true, "kinetic_energy": "In 85%"}, {"frequency_cm-1": 265, "symmetry": "E (⊥ c)", "relative_intensity": 48, "raman_active": true, "kinetic_energy": "O 86%"}, {"frequency_cm-1": 289, "symmetry": "A2 (∥ c)", "relative_intensity": 100, "raman_active": false, "kinetic_energy": "O 80%, In 19%", "motion": "stretches In–O"}, {"frequency_cm-1": 302, "symmetry": "E (⊥ c)", "relative_intensity": 1, "raman_active": true, "kinetic_energy": "O 97%"}, {"frequency_cm-1": 315, "symmetry": "E (⊥ c)", "relative_intensity": 0, "raman_active": true, "kinetic_energy": "O 100%"}, {"frequency_cm-1": 413, "symmetry": "A2 (∥ c)", "relative_intensity": 0, "raman_active": false, "kinetic_energy": "O 89%"}, {"frequency_cm-1": 436, "symmetry": "A1", "relative_intensity": null, "raman_active": true, "kinetic_energy": "O 98%", "motion": "stretches In–O"}, {"frequency_cm-1": 442, "symmetry": "E (⊥ c)", "relative_intensity": 25, "raman_active": true, "kinetic_energy": "O 97%", "motion": "stretches In–O"}, {"frequency_cm-1": 502, "symmetry": "E (⊥ c)", "relative_intensity": 0, "raman_active": true, "kinetic_energy": "O 98%", "motion": "stretches In–O"}, {"frequency_cm-1": 536, "symmetry": "E (⊥ c)", "relative_intensity": 59, "raman_active": true, "kinetic_energy": "O 96%", "motion": "stretches In–O"}, {"frequency_cm-1": 593, "symmetry": "A2 (∥ c)", "relative_intensity": 22, "raman_active": false, "kinetic_energy": "O 97%", "motion": "stretches In–O"}, {"frequency_cm-1": 629, "symmetry": "A1", "relative_intensity": null, "raman_active": true, "kinetic_energy": "O 97%", "motion": "stretches In–O"}, {"frequency_cm-1": 675, "symmetry": "A2 (∥ c)", "relative_intensity": 1, "raman_active": false, "kinetic_energy": "O 98%", "motion": "stretches In–O"}]}, "structure": {"cell": {"a": 5.91, "c": 24.476}, "sites": [["Ba", "3a", 0, 0, 0], ["Ba", "6c", 0, 0, 0.4196], ["In", "6c", 0, 0, 0.1593], ["In", "6c", 0, 0, 0.2822], ["O", "9d", 0.4595, 0, 0], ["O", "18f", 0.0129, 0.5396, 0.4434]], "relaxed_in": "r²SCAN", "starting_structure": "a calculated one, made by putting other elements into a structure from the Materials Project or the Crystallography Open Database and relaxing it with the learned potential PET-OMat"}, "ground_state": {"method": "r²SCAN", "program": "dft", "energy_above_hull_meV_per_atom": 18, "magnetic_order": "none"}, "notes_on_the_results": {"notes": ["The Born charges, as means over directions and each element's atoms, are 2.73 for Ba, 3.28 for In and −2.37 for O. A line's dipole needn't follow from the mean Born charges, since their principal values run from −2.92 to −1.88 for O.", "The lowest vibration at Γ, at 25i cm⁻¹, is too near zero to tell whether the crystal would distort."]}, "run_times": {"this_property": ["r²SCAN DFPT Γ-point phonons, permittivity and Born charges with their ground state (16 atoms, 108 k-points, further k-points of its own for the field's response): 36 s on 16 vCPUs (AMD EPYC)."]}}